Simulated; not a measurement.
{"formula": "Tl3CrS3", "space_group": "P2_1/m", "property": "electric field gradients and quadrupole couplings", "method": {"name": "r²SCAN+rVV10", "program": "dft", "known_error": "In our tests on 74 crystals, none a known magnet or with a U, 83 quadrupole couplings lay typically 10% from the measured ones, but small ones can be far off, and in four salts with nearly degenerate d orbitals Fe's Mössbauer splittings were mostly 1.6 to 3 times too large."}, "notes": ["The gradients are for atoms at rest. Vzz is the tensor's principal value of largest size. A coupling is the size of eQVzz/h, for the isotope's tabulated quadrupole moment Q (Stone, IAEA, INDC(NDS)-0833, 2021). A site's number counts its element's sites in the structure's order.", "Spin–orbit coupling is left out, which can move the gradients at and beside Tl. In our tests it moved some heavy elements' by next to nothing, and Bi's in Bi₂Se₃ by over half.", "We haven't compared a gradient at Tl1, Tl2 and Tl3 with measurement, so the known error doesn't cover it.", "The gradients are those of the magnetic state, whose order, uneven filling of the orbitals or slight distortion can give a site a gradient or an asymmetry that the structure's symmetry forbids. Where it makes a site's atoms differ, the largest is given. An NQR line leaves out the hyperfine field of that order, which would split it.", "The remaining notes are on the crystal's structure and ground state.", "Without a U, the gap in r²SCAN+rVV10 of a compound with moments on an open d shell can be several times too narrow.", "r²SCAN+rVV10 can choose the wrong magnetic order, or give one to a crystal that really has none."], "caution": "Some of these results are doubtful; see the notes after them.", "structure": {"cell": {"a": 8.212, "b": 3.708, "c": 11.001, "beta": 91.56}, "sites": [["Tl", "2e", 0.1116, 0.25, 0.3526], ["Tl", "2e", 0.1429, 0.25, 0.8696], ["Tl", "2e", 0.6587, 0.25, 0.8798], ["Cr", "2e", 0.6092, 0.25, 0.3882], ["S", "2e", 0.1902, 0.25, 0.6057], ["S", "2e", 0.5849, 0.25, 0.6051], ["S", "2e", 0.5973, 0.25, 0.1643]], "relaxed_in": "r²SCAN+rVV10", "starting_structure": "a calculated one from the Alexandria database"}, "values": {"sites": {"Tl1": {"Vzz_1e21_V_per_m2": -20.9, "asymmetry": 0.44}, "Tl2": {"Vzz_1e21_V_per_m2": -19.2, "asymmetry": 0.25}, "Tl3": {"Vzz_1e21_V_per_m2": -20.6, "asymmetry": 0.72}, "Cr": {"Vzz_1e21_V_per_m2": -1.18, "asymmetry": 0.93, "isotope": "53Cr", "quadrupole_coupling_size_MHz": 4.27, "highest_NQR_line_MHz": 2.42}, "S1": {"Vzz_1e21_V_per_m2": -0.78, "asymmetry": 0.24, "Vzz_axis": "at 71° to its shortest bond (to Cr)", "isotope": "33S", "quadrupole_coupling_size_MHz": 1.3, "highest_NQR_line_MHz": 0.659}, "S2": {"Vzz_1e21_V_per_m2": 1.06, "asymmetry": 0.6, "Vzz_axis": "along b", "isotope": "33S", "quadrupole_coupling_size_MHz": 1.78, "highest_NQR_line_MHz": 0.942}, "S3": {"Vzz_1e21_V_per_m2": -2.44, "asymmetry": 0.76, "Vzz_axis": "along b", "isotope": "33S", "quadrupole_coupling_size_MHz": 4.09, "highest_NQR_line_MHz": 2.24}}}, "ground_state": {"method": "r²SCAN+rVV10", "program": "dft", "energy_above_hull_meV_per_atom": 10, "magnetic_order": "antiferromagnetic", "kind_of_order_is_decided_in_this_method": false}, "notes_on_the_results": {"notes": ["By Löwdin's projections, S1's p orbital along the axis of Vzz holds 1.55 electrons, and the two across it 1.57 each on average; S2's p orbital along the axis of Vzz holds 1.56 electrons, and the two across it 1.56 each on average; S3's p orbital along the axis of Vzz holds 1.57 electrons, and the two across it 1.53 each on average. These counts move charge from anions to cations, so they compare only between sites with like neighbours, and to about 0.03 electron. In our tests an imbalance of under 0.2 electron followed the gradient poorly.", "Where the asymmetry is near 1, Vzz's sign and axis say little.", "The remaining notes are on the crystal's structure and ground state.", "The magnetic order is undecided, since the lowest states are too close to rank with confidence.", "The gap depends on the order: in r²SCAN+rVV10 and on the same k-points, another state, with a net moment of 3.0 μB per formula unit, has a gap that is 0.06 eV narrower."]}, "run_times": {"this_property": ["r²SCAN+rVV10 single point with electric field gradients (28 atoms, 60 k-points, spin-polarised): 52 s on 16 vCPUs (AMD EPYC).", "r²SCAN+rVV10 single point (28 atoms, 60 k-points, spin-polarised): 2.0 min on 16 vCPUs (Intel Xeon).", "Together these used 46 vCPU-minutes."]}}